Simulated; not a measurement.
{"formula": "C9H18Cl4N3O2P3", "space_group": "P-1", "property": "spin–orbit splittings at the band edges", "method": {"name": "r²SCAN with spin–orbit coupling", "program": "dft", "known_error": "In our tests on 11 semiconductors with no atom heavier than tellurium, r²SCAN's split-off energies were typically 5% under the measured ones (in Carrier and Wei, arXiv:cond-mat/0403409), while its gaps are usually too narrow, and its spin splittings have had only one test against measurement (Sakano et al., arXiv:1205.3005)."}, "notes": ["The bands, and so the gap, were made self-consistent with spin–orbit coupling, with no atom moved.", "The crystal has an inversion, which with time reversal keeps every level twofold, so no band's spins are split.", "Coordinates of k are in the reciprocal axes of the conventional cell.", "The remaining notes are on the crystal's structure and ground state.", "In a crystal of molecules, the gap in r²SCAN+rVV10 was typically 35 to 45% narrower than by G₀W₀ in our tests."], "structure": {"cell": {"a": 8.123, "b": 8.941, "c": 12.673, "alpha": 83.34, "beta": 84.74, "gamma": 71.04}, "sites": [["C", "2i", 0.0796, 0.0998, 0.2235], ["C", "2i", 0.0892, 0.0512, 0.1101], ["C", "2i", 0.1084, 0.8084, 0.7425], ["C", "2i", 0.151, 0.3614, 0.1552], ["C", "2i", 0.1638, 0.9554, 0.3009], ["C", "2i", 0.188, 0.2116, 0.2322], ["C", "2i", 0.2674, 0.5828, 0.0731], ["C", "2i", 0.274, 0.9771, 0.0637], ["C", "2i", 0.2996, 0.432, 0.1485], ["H", "2i", 0.02, 0.1557, 0.0585], ["H", "2i", 0.0162, 0.9676, 0.111], ["H", "2i", 0.0303, 0.4509, 0.1799], ["H", "2i", 0.1177, 0.7814, 0.6599], ["H", "2i", 0.1531, 0.6975, 0.7932], ["H", "2i", 0.1366, 0.9852, 0.3833], ["H", "2i", 0.1331, 0.3352, 0.0755], ["H", "2i", 0.1547, 0.6773, 0.1021], ["H", "2i", 0.1717, 0.2449, 0.3141], ["H", "2i", 0.2422, 0.5624, -0.0065], ["H", "2i", 0.2723, 0.9431, 0.9839], ["H", "2i", 0.3042, 0.9155, 0.2847], ["H", "2i", 0.3187, 0.4574, 0.2283], ["H", "2i", 0.3254, 0.1418, 0.2207], ["H", "2i", 0.3504, 0.0585, 0.0579], ["H", "2i", 0.3433, 0.8703, 0.1124], ["H", "2i", 0.3797, 0.6255, 0.0652], ["H", "2i", 0.4213, 0.3426, 0.1233], ["P", "2i", 0.022, 0.23, 0.6269], ["P", "2i", 0.2939, 0.2654, 0.7215], ["P", "2i", 0.3032, 0.9828, 0.6574], ["O", "2i", 0.1098, 0.8176, 0.2879], ["O", "2i", 0.2331, 0.8907, 0.7556], ["N", "2i", 0.1048, 0.3411, 0.6791], ["N", "2i", 0.1543, 0.0761, 0.5783], ["N", "2i", 0.4004, 0.0861, 0.7058], ["Cl", "2i", 0.1249, 0.6355, 0.4888], ["Cl", "2i", 0.2793, 0.2983, 0.8775], ["Cl", "2i", 0.4422, 0.4017, 0.662], ["Cl", "2i", 0.4789, 0.8154, 0.5774]], "relaxed_in": "r²SCAN+rVV10", "starting_structure": "a measured one from the Crystallography Open Database"}, "values": {"r²SCAN_gap_without_the_coupling_eV": 4.82, "r²SCAN_gap_with_the_coupling_eV": 4.82, "valence_top_at": "near k = (0.17, 0.17, −0.42)", "conduction_bottom_at": "near k = (0.08, 0.04, −0.08)", "valence_spin_splitting_meV": 0, "valence_spin_splitting_coefficient_α_eV_Å": 0, "conduction_spin_splitting_meV": 0, "conduction_spin_splitting_coefficient_α_eV_Å": 0}, "ground_state": {"method": "r²SCAN+rVV10", "program": "dft", "energy_above_hull_meV_per_atom": 165, "magnetic_order": "none"}, "notes_on_the_results": {"notes": ["Without the coupling, neither edge is a threefold level that lies clear of the other bands, so no split-off energy is given."]}, "run_times": {"this_property": ["r²SCAN single point, 2 runs (78 atoms): 23 s (12 k-points) and 56 s (60 k-points) on 16 vCPUs (Intel Xeon).", "r²SCAN single point with band energies, 3 runs (78 atoms, 12 k-points): from 17 s (bands at 23 k-points) to 68 s (bands at 95 k-points) on 16 vCPUs, summing to 1.9 min.", "r²SCAN+SOC single point with band energies (78 atoms, 12 k-points, with a search for the band edges over many further k-points): 39 s on 16 vCPUs (Intel Xeon).", "Together these used 62 vCPU-minutes."]}}